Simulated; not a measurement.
{"step": "Ti(N(CH3)2)2Cl2* → Ti(N(CH3)2)Cl2* + N(CH3)2*", "covered_by": "N(CH3)2*, 5 in the cell, or 3.7 a nm²", "face": "γ-TiAl(110)", "about": "Part of a network of reactions for the thermal atomic layer deposition of TiAl on itself. The slab was cut from the crystal at rev-vdW-DF2's lattice (a = 2.808, c = 4.064 Å), and is 8.4 Å thick, with its lowest 57% of atoms held and Al outermost. Its indices are those of the usual four-atom cell, whose a is √2 times that one. In rev-vdW-DF2 it had the lowest surface energy, by only 1 to 3%, of 8 endings of 5 low-index faces that aren't polar, each in its smallest cell, at chemical potentials midway between those of the film's equilibria with its two neighbouring solids. In rev-vdW-DF2's tests of this slab with Cl, CO and an adatom, a finer k-mesh than the energies' moved an energy of adsorption by up to 0.02 eV (1.3%), a wider cell (where the site was the same) by 0.02 eV (1.4%), and more held layers by 0.09 eV (6.0%), where the percentages are of those energies' mean size. The film is taken to be this form of the crystal, though it may grow in another, or be amorphous. The clean slab has no moment in rev-vdW-DF2, but r²SCAN+rVV10 has a magnetic state that is 5 meV an atom lower, which isn't used.", "method": "Plane-wave PAW DFT in our DFT code. rev-vdW-DF2 made the structures and vibrations, from starts that learned potentials proposed, and r²SCAN+rVV10, optB88-vdW and RPBE are single points on those structures. optB88-vdW is close kin to rev-vdW-DF2, so their agreement shows little. RPBE has no dispersion, so it binds large fragments too weakly, to the slab and to each other. A star marks what is adsorbed. Energies are electronic, with no zero-point energy unless they say so. PET-MAD ran with D3 dispersion. The slab is Al48Ti36, with its lowest 48 atoms held, in a cell of 1.37 nm² by 30 Å, with a dipole correction. Its k-mesh is 2×2 shifted for structures and 3×3 for energies, which are extrapolated from a Gaussian smearing of 0.2 eV. Each energy had a search for lower electronic states. rev-vdW-DF2's also tested for a magnet, and the other methods have spin only where it found one. In a bond or a structure the slab's atoms are marked (s) and the layer's (l), and z is from the slab's highest atom under the layer alone. Atoms count as bonded within 1.22 times the sum of their covalent radii plus 0.1 Å, and hollows of different stacking aren't told apart. Wavenumbers are with the slab held still, so by the reduced mass the stretch of a bond to one of its atoms is too low, by up to about half where that atom is much the lighter. The layer is held still too, so the stretch of a heavy atom's bond to one of its light atoms can be several times too low. The layer's copies are spectators, and whatever the equation names is added to them. Every structure has that same count, which stay whole on the slab but are arranged anew, and its energy is taken against the layer alone, as its own search arranged it, which needn't be the lowest way. What is added can squeeze the spectators into the rest of a small cell, which can cost more than on a wide face at this coverage. Only a metal atom that is added, bare or in a complex, may bond to spectators, and not if one of its ligands is their like. Any other bond to one counts as another species, and so as another step. Whether such a layer would form, or last at a process's temperature, isn't tested here. Each reactant and product is at its lowest found, in a cell of its own with the whole layer. But Ti(N(CH3)2)2Cl2* was sought by landing the free molecule, so a lower form may lie behind a barrier. A path may pass through such a form, and the values still count from the given one.", "the_layer_alone_in_rev-vdW-DF2": {"copies_by_their_bonds": {"N to 2 Al": 4, "N to 1 Al": 1}}, "search": "The learned potential PET-MAD began 18 scans and 40 guesses with the bonds half made, tried tops in 80 further arrangements of the spectators, and refined the lowest. DFT tried 3 of its lowest paths, and a lower one may exist. Moves between sites, of the spectators too, are taken to be faster than the step.", "known_errors": ["Against 15 barriers of small molecules on Ru, Rh, Ir and NiAl, derived from measurements (three are those of functionals that match molecular beams, one of them RPBE), the mean absolute error was 0.41 eV (46% of the mean size) in rev-vdW-DF2, 0.50 (55%) in r²SCAN+rVV10, 0.35 (39%) in optB88-vdW and 0.16 (18%) in RPBE. On average rev-vdW-DF2 put the 7 from the gas 0.56 eV (77%) too low, the 5 splittings on the surface 0.29 eV (31%) too low and the 3 recombinations 0.28 eV (22%) too high. In rev-vdW-DF2, 29 differences between them of over 0.2 eV (0.87 on average) were 58% off, and 86% had the right sign. So rev-vdW-DF2 missed our pass mark (0.2 eV and 25%, with differences under 50% off and 85% right in sign). RPBE met it. Trends between faces are barely tested. No measured case had a halogen, a precursor or a large ligand, or was on Mo or a silicide.", "In all 26 whole reactions that were checked against tabulated enthalpies (of metal halides, carbonyls and RuO₄), all four methods put the way from the gaseous precursor to the film too far uphill, by a mean 1.6 to 1.9 eV a molecule (47% to 57% of the mean size). Their spread doesn't show this error, and how it's shared among the steps is unknown.", "That check is of clean faces. Among spectators only two values were checked, water's binding among O on Ru and CO's barrier to burning among O on Rh (with 0.44 of a layer, against the measured 0.5), and the mean absolute error was 0.18 eV (20% of the mean size) in rev-vdW-DF2, 0.33 (37%) in r²SCAN+rVV10, 0.18 (21%) in optB88-vdW and 0.27 (30%) in RPBE. These are too few for a pass.", "A lower arrangement may exist. A fragment that is no step's reactant has seldom had such a start.", "Of 161 random states and tops on covered faces, a search twice as long from another seed found one lower by over 0.1 eV for 29 (18%), by 1.12 eV at most, and only a higher one for 25. It found one for 1 of the 2 that had none.", "In 14 random cases with no spin in the narrower cells, VASP's r²SCAN+rVV10 gave the saddles' heights over their two ends within 0.008 eV of this program's on average (1.0% of their mean size), and 0.04 eV at worst."], "outcome": "The top is a saddle that was converged on DFT's forces, with a negative curvature along its mode. DFT relaxations from its two sides gave the structures before and after it. Those could stop at 0.05 eV/Å, so either may be a shelf and no true minimum.", "top_above_the_reactants_eV": {"covered": {"r²SCAN+rVV10": 2.29, "optB88-vdW": 2.59, "RPBE": 5.13}, "clean": {"rev-vdW-DF2": 0.67, "r²SCAN+rVV10": 0.75, "optB88-vdW": 0.68, "RPBE": 0.57}}, "top_above_the_free_molecule_eV": {"covered": {"r²SCAN+rVV10": 1.65, "optB88-vdW": 1.75, "RPBE": 5.68, "signs": "agree"}, "clean": {"rev-vdW-DF2": -1.66, "r²SCAN+rVV10": -1.75, "optB88-vdW": -1.73, "RPBE": 0.13}}, "rise_of_the_top_from_the_clean_face_eV": {"r²SCAN+rVV10": 3.4, "optB88-vdW": 3.48, "RPBE": 5.55, "signs": "agree"}, "entrance": {"about": "A rough estimate of what it costs to get through the layer. PET-MAD pressed the molecule through the layer onto the slab and lifted it off in several ways, and DFT relaxed only the highest point of the lowest one or two, with the height of its centre held and springs that keep its bonds from stretching far, which can raise it. A point whose layer then moved by over 0.8 Å is passed over, so the easiest way in may be lower. It lay 2.0 Å from the slab. That is no saddle, it includes any rearranging of the layer, and the factor has no entropy. The layer moved by up to 0.6 Å in that relaxation, so a point further in may lie higher.", "above_the_free_molecule_eV": {"rev-vdW-DF2": 0.74, "r²SCAN+rVV10": 0.55, "optB88-vdW": 0.49, "RPBE": 3.52, "range": "3.03 eV, 229% of their mean size (0.25 eV without RPBE)", "signs": "agree"}, "°C": [200, 300, 400], "log10_Boltzmann_factor": {"rev-vdW-DF2": [-7.9, -6.5, -5.5], "r²SCAN+rVV10": [-5.8, -4.8, -4.1], "optB88-vdW": [-5.2, -4.3, -3.7], "RPBE": [-37.5, -31.0, -26.4], "range": [32.3, 26.7, 22.7], "range_without_RPBE": [2.7, 2.2, 1.8]}}, "rates": {"about": "By transition-state theory, at kT/h over the highest in free energy of the top and the two sides, with no tunnelling, diffusion or count of equivalent paths. Where two fragments meet, a constant is per site, and is to be multiplied by both coverages. The adsorbate's atoms vibrate harmonically on a rigid slab, with imaginary modes and those under 50 cm⁻¹ raised to that, which understates the entropy of what is loosely bound. They leave out the layer's own vibrations and the entropy of its arrangements. The products apart have no energy here, so no rise to them is counted.", "°C": [200, 300, 400], "forward": {"rev-vdW-DF2_zero_point_change_to_the_top_eV": 0.11, "rev-vdW-DF2_prefactor_over_the_top_at_300_°C_per_s": "1.3e+08", "log10_rate_constant_per_s": {"rev-vdW-DF2": [-20.1, -15.3, -11.9], "r²SCAN+rVV10": [-17.3, -13.0, -10.0], "optB88-vdW": [-20.6, -15.7, -12.3], "RPBE": [-47.5, -38.0, -31.2], "range": [30.2, 25.0, 21.2], "range_without_RPBE": [3.3, 2.7, 2.3]}}, "from_the_gas": {"about": "Of an ideal gas that is trapped at every collision, and then either leaves or takes this step, on 15 sites a nm². It assumes a free way to where the path begins, which may be a ready hole in the layer, so the real chance may be orders of magnitude lower, as by the entrance's factor.", "collisions_per_site_and_s_at_10_Pa": [5600.0, 5100.0, 4700.0], "log10_chance_per_collision_if_the_way_in_is_free": {"rev-vdW-DF2": [-32.3, -28.4, -25.7], "r²SCAN+rVV10": [-28.9, -25.6, -23.3], "optB88-vdW": [-30.1, -26.6, -24.1], "RPBE": [-71.9, -61.1, -53.5], "range": [43.0, 35.5, 30.2], "range_without_RPBE": [3.4, 2.8, 2.4]}}}, "in_rev-vdW-DF2": {"apart": {"Ti(N(CH3)2)2Cl2*": "it lies clear of the slab"}, "along_the_path": {"before": {"eV_against_the_top_on_the_structures_mesh": -1.22, "parting_Ti1–N6_Å": 1.93, "bonded": "Ti to 4 Al and 1 Ti; N to 1 Al; Cl to 1 Al (×2)"}, "top": {"eV_against_the_top_on_the_structures_mesh": 0.0, "parting_Ti1–N6_Å": 2.89, "bonded": "Ti to 4 Al and 1 Ti; N to 1 Al (×2); Cl to 1 Al (×2)"}, "after": {"eV_against_the_top_on_the_structures_mesh": -0.08, "parting_Ti1–N6_Å": 3.6, "bonded": "Ti to 4 Al and 1 Ti; N to 1 Al (×2); Cl to 1 Al (×2)"}}, "at_the_top": {"bonds_to_the_slab_Å": {"Ti1–Ti(s)": [2.72], "Ti1–Al(s)": [2.79, 2.87, 2.88, 3.0], "N6–Al(s)": [1.97], "N15–Al(s)": [2.06], "Cl20–Al(s)": [2.32], "Cl21–Al(s)": [2.44]}, "own_bonds_Å": {"C2–N6": 1.46, "N6–C7": 1.46, "Ti1–N15": 2.11, "C11–N15": 1.46, "N15–C16": 1.48, "Ti1–Cl20": 2.44, "Ti1–Cl21": 2.47}, "bader_charge_e": -1.93, "bader_charges_e": {"Ti1": 1.11, "C2": 0.31, "N6": -1.34, "C7": 0.32, "C11": 0.3, "N15": -1.34, "C16": 0.3, "Cl20": -0.78, "Cl21": -0.76}, "work_function_eV": {"the_layer_alone": 3.38, "with_it": 3.56}, "wavenumbers_cm-1": "52i 88 103 118 133 137 156 160 181 205 208 218 226 244 263 273 283 302 317 330 346 374 393 433 451 539 553 923 930 1026 1044 1068 1092 1095 1105 1111 1147 1207 1210 1375 1391 1401 1409 1421 1427 1434 1437 1448 1455 1462 1489 2857 2880 2881 2886 2894 2908 2952 2962 2986 3036 3043 3155", "to_the_nearest_spectators_Å": ["H12–H(l) 1.68", "H4–H(l) 1.77", "H12–C(l) 2.57"], "structure_Å": "Ti1 0.00 0.00 1.25; C2 3.25 -2.46 2.51; H3 3.68 -1.79 3.29; H4 3.12 -3.43 3.02; H5 3.97 -2.58 1.69; N6 1.94 -1.98 2.06; C7 1.16 -1.97 3.29; H8 1.68 -1.40 4.09; H9 1.05 -2.99 3.70; H10 0.15 -1.55 3.20; C11 1.16 2.67 2.18; H12 2.08 3.28 2.26; H13 0.62 2.75 3.15; H14 0.52 3.08 1.39; N15 1.54 1.30 1.89; C16 2.27 0.86 3.09; H17 1.58 0.78 3.95; H18 2.76 -0.10 2.93; H19 3.03 1.61 3.37; Cl20 -1.80 -1.45 2.02; Cl21 -1.65 1.65 2.06; Ti(s) 0.07 -0.19 -1.46; Al(s) 2.14 1.21 -0.08; Al(s) -2.03 1.31 -0.32; Al(s) 1.99 -1.73 0.11; Al(s) -2.05 -1.56 -0.28; H(l) 1.92 4.92 2.60; H(l) 3.69 -4.94 2.29; C(l) 4.60 3.00 1.84"}}, "notes": ["Ti(N(CH3)2)2Cl2* is bound differently on the clean face (Ti to 4 Al and 1 Ti; N to 1 Al (×2); Cl to 1 Al (×2)), so the two faces' values are of unlike states.", "In RPBE the reactant lies above the free molecule at this structure, so barriers and rates from that state mean little there."], "run_times": ["a search for a fragment's layers with the learned potential PET-MAD (192 atoms): 5,707 s on 16 vCPUs (AMD EPYC).", "anneals by molecular dynamics, and relaxations with a learned potential, and not DFT (129 atoms): 104 s on one shared H100.", "relaxations with a learned potential, and not DFT (129 atoms): 1 s on one shared H100.", "rev-vdW-DF2 relaxation of a slab in our DFT code, 5 runs (129 atoms): 115 to 272 s each on 16 vCPUs (AMD EPYC, Intel Xeon).", "rev-vdW-DF2 single point on a slab in our DFT code, with a search for lower electronic states, 4 runs (129 to 150 atoms): 43 to 1,565 s each on 16 vCPUs (AMD EPYC, Intel Xeon).", "a search for a fragment's poses with the learned potential PET-MAD (105 atoms): 1,780 s on 16 vCPUs (AMD EPYC).", "a search for a step's saddles with the learned potential PET-MAD, 2 runs (105 to 150 atoms): 1,184 to 4,052 s each on 16 vCPUs (AMD EPYC).", "a search for a fragment's poses among spectators with the learned potential PET-MAD (150 atoms): 1,584 s on 16 vCPUs (AMD EPYC).", "rev-vdW-DF2 search for a saddle and its ends in our DFT code, with the learned potential PET-MAD choosing the steps (150 atoms): 4,926 s on 16 vCPUs (Intel Xeon).", "r²SCAN+rVV10 single point on a slab in our DFT code, with a search for lower electronic states, 2 runs (129 to 150 atoms): 207 to 404 s each on 16 vCPUs (AMD EPYC, Intel Xeon).", "optB88-vdW single point on a slab in our DFT code, with a search for lower electronic states, 2 runs (129 to 150 atoms): 66 to 70 s each on 16 vCPUs (AMD EPYC).", "RPBE single point on a slab in our DFT code, with a search for lower electronic states, 2 runs (129 to 150 atoms): 84 to 98 s each on 16 vCPUs (Intel Xeon).", "rev-vdW-DF2 force constants of an adsorbate by finite differences in our DFT code, 4 runs (150 atoms): 1,598 to 2,941 s each on 16 vCPUs (Intel Xeon)."]}